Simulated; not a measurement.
{"formula": "C4H6AgN3", "space_group": "I-42d", "property": "band gap", "method": {"name": "HSE06, without phonons or spin–orbit coupling, but for the values that name the coupling", "program": "dft"}, "notes": ["Coordinates of k are in the reciprocal axes of the conventional cell."], "caution": "The crystal's structure or ground state is in some doubt; see the notes after the results.", "structure": {"cell": {"a": 14.864, "c": 4.901}, "sites": [["Ag", "8d", 0.1836, 0.25, 0.125], ["C", "16e", 0.0027, 0.639, 0.5018], ["C", "16e", 0.0325, 0.7025, 0.2869], ["N", "8d", 0.0233, 0.25, 0.125], ["N", "16e", 0.1183, 0.7194, 0.2301], ["H", "16e", 0.0483, 0.17, 0.6186], ["H", "16e", 0.0278, 0.0789, 0.8372], ["H", "16e", 0.0597, 0.619, 0.6281]], "relaxed_in": "r²SCAN+rVV10", "starting_structure": "a measured one from the Crystallography Open Database"}, "values": {"band_gap_eV": 4.27, "gap_type": "indirect", "valence_top_at": "Γ", "conduction_bottom_at": "zone-boundary point k = (0.5, 0, 0.5)", "least_direct_gap_eV": 4.45, "least_direct_gap_at": "Γ", "band_gap_with_spin_orbit_eV": 4.23}, "ground_state": {"method": "r²SCAN+rVV10", "program": "dft", "energy_above_hull_meV_per_atom": 179, "band_gap_eV": 3.14, "magnetic_order": "none"}, "notes_on_the_results": {"notes": ["The gap with spin–orbit coupling is HSE06's, less the 0.04 eV that the coupling takes from the gap in r²SCAN on this structure.", "The remaining notes are on the crystal's structure and ground state.", "Its volume ends 7% smaller than in the measured structure from which it began.", "Learned potentials relaxed some other structures of this formula and put them higher, and DFT didn't calculate them, so one may still be lower."], "on_the_method": {"known_error": "In our tests on crystals other than halides to which it gave 4 to 6 eV, HSE06 missed 14 measured band gaps by 0.4 eV on average, nearly always too narrow, and 28 edges of absorption by as much, either way."}}, "run_times": {"this_property": ["HSE06 single point with band energies (56 atoms, 24 k-points, bands at 1 k-point): 72 s on 16 vCPUs (AMD EPYC).", "r²SCAN single point (56 atoms, 24 k-points): 21 s on 4 vCPUs (AMD EPYC).", "r²SCAN single point (56 atoms, 81 k-points): 20 s on 16 vCPUs (AMD EPYC).", "r²SCAN single point with band energies, 2 runs (56 atoms, 24 k-points): 15 s (bands at 9 k-points) and 26 s (bands at 22 k-points) on 16 vCPUs (AMD EPYC).", "r²SCAN+SOC single point with band energies (56 atoms, 24 k-points, with a search for the band edges over many further k-points): 1.8 min on 16 vCPUs (AMD EPYC).", "Together these used 66 vCPU-minutes.", "Of these, the runs added for a study of the band edges with spin–orbit coupling (methods run: r²SCAN, r²SCAN+SOC) used 47 vCPU-minutes.", "A calculation may also rest on runs that weren't added for it."]}}